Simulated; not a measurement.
{"film": "MoSi2", "face": "hexagonal MoSi₂(10-11)", "precursor": "Mo((CH3)3CN)2(N(CH3)2)2", "co_reactants": ["SiH3N(CH3)2"], "about": "A calculated cycle of thermal atomic layer deposition (ALD), in growth on one face of the film itself, so it says nothing of nucleation on another material. Its values are calculated, and use a measurement only where they say so. The precursor and the process may never have been tried, and volatility wasn't calculated. * marks an adsorbed species, (g) a gas and (s) a solid. Formulas show which atoms are joined, and no multiple bonds.", "caveat": "In rev-vdW-DF2's tests of this slab with Cl, CO and an adatom, a finer k-mesh than the energies' moved an energy of adsorption by up to 0.02 eV (1.5%), a wider cell (where the site was the same) by 0.02 eV (1.3%), and more held layers by 0.03 eV (2.0%), where the percentages are of those energies' mean size. The solid MoSi2 of a cycle's reactions is the usual form, against which this one's static energy is +0.028 eV an atom in rev-vdW-DF2. The film is taken to be this form of the crystal, though it may grow in another, or be amorphous.", "series": ["Thermal ALD on hexagonal MoSi₂(10-11) with SiH3N(CH3)2, in which the metal's precursor changes", "Thermal ALD on hexagonal MoSi₂(10-11) from Mo((CH3)3CN)2(N(CH3)2)2, in which the co-reactant changes", "Thermal ALD from Mo((CH3)3CN)2(N(CH3)2)2 and SiH3N(CH3)2, in which the film or its face changes"], "conditions": "Mo((CH3)3CN)2(N(CH3)2)2 at 10 Pa for 2 s, then SiH3N(CH3)2 at 100 Pa for 10 s, each followed by 5 s in vacuum.", "method": {"slab": "The slab was cut from the crystal at rev-vdW-DF2's lattice (a = 4.612, c = 6.600 Å), and is 6.8 Å thick, with its lowest 45% of atoms held and Si outermost. In rev-vdW-DF2 it had the lowest surface energy, by only 0.7%, of 24 endings of 6 low-index faces that aren't polar, each in its smallest cell, at chemical potentials midway between those of the film's equilibria with its two neighbouring solids.", "dft": "Plane-wave PAW DFT in our DFT code. Each adsorbed fragment and each step was calculated alone on a slab about 11 to 14 Å wide. Learned potentials proposed poses and paths, and rev-vdW-DF2 gave the structures and the adsorbates' harmonic vibrations. r²SCAN+rVV10, optB88-vdW and RPBE are single points on those. optB88-vdW is close kin to rev-vdW-DF2, so their agreement shows little. RPBE has no dispersion, and can leave a molecule unbound on those structures, which acts as a false barrier to its landing, so its kinetics means little for bulky precursors.", "network": "The steps were listed by rule: the loss of each ligand, the scissions of small fragments, chosen transfers of H and of ligands, and the ways to volatile products. A step outside that list may be faster. A metal complex or silane that any of our cycles doses is taken only in the pose in which it lands, even where a step makes it on the face. Some have a form that is lower by 0.2 to about 2 eV, so such a step can be far too slow. A larger ligand breaks down only by the one or two routes that a rough search with the learned potential PET-MAD found easiest, and takes H in one order. That choice matters: for one Ru precursor, adding other cycles' carbon fragments cut the growth 7 to 600 times, and the precursor's own deposition thousands of times.", "rates": "Harmonic transition-state theory, on the adsorbates' own modes less a saddle's lowest, with those under 50 cm⁻¹ raised to that, and ideal gases with their full entropy. There's no tunnelling, and equivalent paths count once. Diffusion and a molecule's landing in its adsorbed state are assumed to have no barrier. An atom joins or leaves a solid, with no barrier, as a bare adatom. On a flat face a lone one usually lies well above the solid, so the last ligand may leave more easily at a real step or island. A metal atom can also do so with one of the face's O, as at a kink, and in a further run with one halogen. Either can give etching, which may or may not be real. Where DFT's layers of a compound film's own elements, or of Al or Zn, gather into islands, atoms also pass straight between those and the solids, which can speed etching as well as growth, though a step's values are a lone adatom's. Other atoms first have to leave theirs.", "simulation": "Our own mean-field rate equations, with 15 sites a nm² and nothing fitted to measurements, ran from the clean face for up to 100 cycles. Residues can go on building up for thousands, so even a growth that isn't marked as still changing may later fall, or stop. By-products never return, one with a metal, Si or B but no C or H leaves no faster than its vapour pressure in that functional allows (where it isn't also a reactant, and the calculated solids and 100 Pa of O2 can make it up; RPBE's is often many powers of ten above the others', and can give false etching), and the face keeps its structure. In a cycle, residues stay on top and block the face, and a solid that their chemical potentials favour is only noted. The precursor was also run by itself, on the steps that all its cycles on this face share, and once more with its metal's carbides, nitrides, oxides and phosphides free to grow and one atomic layer of the film within reach. Any carbon of its own can also become graphite, with no barrier, in a third such run, and in no other. In those three its own O, and its N except on a nitride, are crowded as its other fragments are. No other solid has a surface of its own, so the model can miss the growth of an oxide that ends a real window. The cycles ended sooner only where they repeated exactly, or were very slow to integrate. Any others are marked as still changing if their deposit varied by over 5% plus 0.005 atoms a nm² in the last 30, unless they swing. A swing's mean can depend on the time steps. The metal and each calculated compound of the film's two elements can grow, with no barrier to nucleation or to mixing, though a bare metal atom reaches a compound only through its pure solid, and one atomic layer of the earlier film can react in each cycle, or in the whole of a reactant's run by itself. Many windows rest on that depth. Si or B that nothing takes up stays adsorbed, so its dose limits itself by assumption. Bare foreign adatoms that are under 1e-20 a site name no solid, unless the face also holds islands of them, or bare carbon chains.", "crowding": "A fragment's binding weakens as in DFT's layers of it, or of one with the same two or more atoms other than H, and steeply beyond the densest, which a small cell can make too sharp for a large ligand. Any other, and NH3, is raised by the layer's spreading pressure times its van der Waals footprint, and if it's volatile by at most its binding. Any attraction in DFT's layers is left out, unless single atoms gather into islands. A gas with a calculated vapour pressure counts as volatile above 1e-4 Pa, a sharp switch that can itself start or stop the growth. Only this cycle's own layers lend their curves, so another cycle on this face may crowd the same fragment differently. A molecule that may lie on top of the layer takes almost no room, so one that evaporates slowly can pile up past a layer. A metal complex's saddle is raised as its reactants are, and any other by the mean of its two sides. There are no hydrogen bonds between unlike species, so NH3 and H2O are hindered too much. In 5678 of our rev-vdW-DF2 calculations of a fragment or a saddle in a layer of another, made after this rule was chosen, the mean rise was 0.52 eV, and 0.80 eV by this rule, whose mean error was 0.50 eV (77% of the rises' mean size). 40% of those layers were of O, CO, Cl or F, and 75% on pure metals. A full layer can jam, since a step's products need their whole size in it, which can give a false lack of growth. Growth can be very sensitive to those sizes: making one residue 7% smaller cut one cycle's a hundredfold, and giving fragments that differ only in H their own sizes, in place of one, moved some onsets by over 200 K, in several functionals alike. The model also assumes that H crowds only H, that bare metal atoms crowd only each other, that a co-reactant's own O, N, halogen, Si, B, Al or Zn species crowd only each other (but for O beside a halide or oxide precursor), and that all the rest crowd each other. In DFT's layers those groups do crowd each other. The assumption stands in for a real layer's defects and for reactions on top of it, so the groups' amounts can add up to more than a real face holds. One further run has a single group. Where a layer was calculated in two cells, and its lone fragment binds more strongly in the wider one than in the narrower, that gain is left out, as is any smaller repulsion."}, "checks_against_measurements": ["This model missed our pass mark against published processes (70% of each outcome right, and temperatures within 50 K, better than guessing their median and 75% in order). So did an earlier version, whose cases guided its changes. It ran at its own doses, on flat faces, and is fitted to no case, but wasn't built blind to any. Growth counted, self-limited or not, at any temperature that the paper tried, unless one foreign solid stayed favoured. The figures are rev-vdW-DF2's. Its new cases are too few for a pass. Of 6 processes that grew the metal, it grew it in 3, but all of those are just old cases with one more dose. In 6 that grew an oxide or a nitride, it grew no metal, but nothing else either. For 7 precursors, its temperatures of decomposition were a mean 219 K from the published ones (42% of the absolute temperature; +162 K with its sign), or 120 K (23%; +40 K) if their carbon can become graphite, against 85 K for guessing their median. Many of the published ones are only upper bounds, and one is disputed. On the old cases, which are no test of the changes, it grew the metal in 19 of the 24 that did (RPBE in 4, and rev-vdW-DF2 in 2 if every adsorbate crowds every other), and wrongly in 3 of the 11 that didn't. It was off by 78 K (16%; +58 K) in 18 lowest reported temperatures of growth, against 47 K for guessing, and by 267 K (50%; +255 K) in 8 of decomposition, or 126 K (24%; +37 K) with graphite, against 86 K. Temperatures outside 50 to 650 °C count as those ends, and without graphite 9 of the 15 precursors didn't decompose below 650 °C. Most of the processes that grew the metal burn the ligands of Ru, Rh or Ir, and none confirms the model's growth from a chloride, or of a silicide or an aluminide.", "The model also missed our pass mark on published processes for Co, Cu, Ni, Pt, W and four nitrides, with no silicide or aluminide among them. They were listed beforehand, but the model was then changed after runs on closely related cycles, and a few weren't calculated. In rev-vdW-DF2 it grew the metal in 13 of 15 that did (7 if every adsorbate crowds every other, and 4 in RPBE), though two of those were only a Cu precursor's own decomposition. The count stayed at 13 until more of nitrogen's steps were added, which made it 14, but that came after these results had been seen, so the gain is no test. It grew the metal in just 2 of 12 more that had been set aside as poorer tests. It grew a conducting nitride in 2 of 10 that did, and only from 450 °C. Of 28 that gave an oxide, another nitride or nothing, it wrongly grew the conductor in 11 (4 with that crowding), and nothing in 14. With O₂ or O₃ as the only co-reactant, all 12 processes of Co, Cu, Ni and W really gave oxides, but it gave the metal in 7. It was off by a mean 122 K (23% of the absolute temperature; +89 K with its sign) in 11 lowest reported temperatures of growth, most of all on the nitrides, against 79 K for guessing their median. In 11 temperatures of decomposition, many only bounds and none on Cu or Ni, it was off by 264 K (51%; +264 K), or 135 K (26%; +84 K) with graphite, against 66 K. Those figures count as 650 °C the 2 that didn't grow below that, and the 7 that didn't decompose (1 with graphite).", "Against the tabulated enthalpies of 26 whole reactions of 12 precursors (halides, carbonyls and RuO₄), for each molecule of precursor, the mean absolute error was 1.57 eV (47% of the mean size) in rev-vdW-DF2, 1.59 (47%) in r²SCAN+rVV10, 1.94 (57%) in optB88-vdW and 1.76 (52%) in RPBE. Every one was too far uphill in every method, so the methods' spread doesn't show this error. VASP repeated three of them in all but RPBE, and was a further 0.05 to 0.36 eV uphill (2% to 13% of the error). In rev-vdW-DF2, 93 differences between them of over 0.3 eV (5.1 on average) were 15% off, and 95% had the right sign. So rev-vdW-DF2 missed our pass mark (0.5 eV and 15%). For 3 that burn two precursors' ligands, the mean absolute error was 5.53 eV (8.9% of the mean size) in rev-vdW-DF2, 4.46 (7.1%) in r²SCAN+rVV10, 5.67 (9.1%) in optB88-vdW and 4.88 (7.8%) in RPBE. So rev-vdW-DF2 missed our pass mark (the same).", "Against 15 barriers of small molecules on Ru, Rh, Ir and NiAl, derived from measurements (three are those of functionals that match molecular beams, one of them RPBE), the mean absolute error was 0.41 eV (46% of the mean size) in rev-vdW-DF2, 0.50 (55%) in r²SCAN+rVV10, 0.35 (39%) in optB88-vdW and 0.16 (18%) in RPBE. On average rev-vdW-DF2 put the 7 from the gas 0.56 eV (77%) too low, the 5 splittings on the surface 0.29 eV (31%) too low and the 3 recombinations 0.28 eV (22%) too high. In rev-vdW-DF2, 29 differences between them of over 0.2 eV (0.87 on average) were 58% off, and 86% had the right sign. So rev-vdW-DF2 missed our pass mark (0.2 eV and 25%, with differences under 50% off and 85% right in sign). RPBE met it. Trends between faces are barely tested. No measured case had a halogen, a precursor or a large ligand, or was on Mo or a silicide.", "Against 9 binding energies of H, O and small molecules on Ru, Rh and Ir, derived from measurements, the mean absolute error was 0.33 eV (29% of the mean size) in rev-vdW-DF2, 0.49 (43%) in r²SCAN+rVV10, 0.33 (29%) in optB88-vdW and 0.29 (25%) in RPBE. In rev-vdW-DF2, all of them were too strong. RPBE's error is mostly that of NH₃ and two alkanes, which it binds too weakly or not at all. In rev-vdW-DF2, 7 differences between them of over 0.2 eV (0.61 on average) were 25% off, and 100% had the right sign. So rev-vdW-DF2 missed our pass mark (0.2 eV and 25%, with differences under 50% off and 85% right in sign). Trends between faces are barely tested. No measured case had a halogen, a precursor or a large ligand, or was on Mo or a compound."], "this_network": {"fragments": 88, "steps": {"with a saddle": 121, "with no saddle on their lowest proposed path": 4, "with an estimated top": 6}, "layers": 17}, "how_steps_are_given": "Each functional's list is the reaction energy and the barrier (electronic, in eV), and log10 of the rate constant per second at 200, 300 and 400 °C. All are for the bare face, and count from reactants that lie apart, so crowding changes them. A rate is the constant times each reactant's coverage, and a landing's is for one site at its dose's pressure. The bonds and the prefactor are rev-vdW-DF2's, and the prefactor goes with the electronic barrier at 300 °C. The lists of fastest steps rank only scissions, chosen transfers and desorption, and not additions or most other reverse steps, which may be faster.", "cycle": {"simulation": "rev-vdW-DF2's at 350 °C", "outcome": "self-limited growth, off the film's composition, with solid MoC favoured", "its last cycle's balance for each Mo atom, to two figures, without traces but with side reactions, which an endless supply of gas can make huge": "Mo((CH3)3CN)2(N(CH3)2)2(g) → Mo(s) + 0.39 (CH3)3CNH2(g) + 1.5 CH3C(CH2)CH3(g) + 0.052 HN(CH3)2(g) + 1.8 CH3NCH2(g) + 0.089 C2H4(g) + 0.43 HCN(g) + 1.7 H2(g) + 0.68 N2(g)", "route": "One closed route along that cycle's net flows, for one unit of Mo. Others run beside it, so its net reaction needn't be the balance. On balance this route takes up no SiH3N(CH3)2.", "net": {"reaction": "Mo((CH3)3CN)2(N(CH3)2)2(g) → Mo(s) + 4/3 (CH3)3CNH2(g) + 2/3 CH3C(CH2)CH3(g) + 2 CH3NCH2(g) + 1/3 N2(g)", "electronic energy, and free energy at 200, 300 and 400 °C with each gas at 1 bar, in eV": {"rev-vdW-DF2": [1.92, -0.78, -1.29, -1.81], "r²SCAN+rVV10": [2.02, -0.68, -1.19, -1.7], "optB88-vdW": [2.13, -0.56, -1.08, -1.59], "RPBE": [1.07, -1.62, -2.14, -2.65]}, "agreement": "The functionals agree on the sign at 300 °C, where they differ by up to 1.06 eV, or 74% of its mean size.", "by_other_methods": {"about": "Enthalpy at 298 K, partly from measurement. The gases and the solid's free atoms are in each method, in Gaussians, with rev-vdW-DF2's vibrations. The atoms condense by their elements' measured enthalpies of sublimation (CRC Handbook, 2000), and a compound forms from its elements in rev-vdW-DF2. It has no spin–orbit coupling, whose lowering of a heavy atom would put deposition further downhill. No rate or simulation uses it. Against the tabulated enthalpies of 12 reductions of gaseous halides and oxides by H₂, the mean absolute error was 0.46 eV (20% of the mean size) in ωB97M-V, 0.55 (23%) in ωB97M(2) and 0.35 (15%) in CCSD(T). So ωB97M-V missed our pass mark (0.5 eV and 15%). On the 26 reactions by which the slabs' methods were checked, the mean absolute error was 0.72 eV (21% of the mean size) in ωB97M-V, 0.85 (25%) in ωB97M(2) and 0.32 (9.4%) in CCSD(T). On the 3 that burn ligands, the mean absolute error was 1.68 eV (2.7% of the mean size) in ωB97M-V, 1.68 (2.7%) in ωB97M(2) and 0.32 (2.1%) in CCSD(T) (on the 1 that gave a value). No scored case had Rh or Ir.", "enthalpy_at_25_°C_eV": {"ωB97M-V": 0.03, "ωB97M(2)": 1.04}}}, "doses": [{"dose": "Mo((CH3)3CN)2(N(CH3)2)2", "sum": "Mo((CH3)3CN)2(N(CH3)2)2(g) → Mo(s) + 4/3 (CH3)3CNH2(g) + 2/3 CH3C(CH2)CH3(g) + 2 CH3NCH2(g) + 1/3 N2(g)", "steps": [{"step": "Mo((CH3)3CN)2(N(CH3)2)2(g) → Mo((CH3)3CN)2(N(CH3)2)2*", "rev-vdW-DF2": [-2.34, 0.0, 3.7, 3.6, 3.6], "r²SCAN+rVV10": [-2.81, 0.0, 3.7, 3.6, 3.6], "optB88-vdW": [-2.41, 0.0, 3.7, 3.6, 3.6], "RPBE": [0.9, 0.9, -18.5, -16.5, -15.1]}, {"step": "Mo((CH3)3CN)2(N(CH3)2)2* → Mo((CH3)3CN)2(N(CH3)2)* + N(CH3)2*", "rev-vdW-DF2": [-1.7, 0.09, 12.2, 12.4, 12.5], "r²SCAN+rVV10": [-1.88, 0.1, 12.2, 12.4, 12.5], "optB88-vdW": [-1.6, 0.08, 12.4, 12.5, 12.6], "RPBE": [-1.97, 0.0, 13.0, 13.1, 13.1], "bonds_at_the_saddle": "Mo–N 2.84 Å", "log10_prefactor": 13.2}, {"step": "Mo((CH3)3CN)2(N(CH3)2)* → Mo((CH3)3CN)2* + N(CH3)2*", "rev-vdW-DF2": [-0.49, 0.32, 9.9, 10.5, 10.9], "r²SCAN+rVV10": [-0.62, 0.49, 8.1, 9.0, 9.6], "optB88-vdW": [-0.39, 0.27, 10.4, 10.9, 11.2], "RPBE": [-0.16, 0.35, 9.6, 10.2, 10.6], "bonds_at_the_saddle": "Mo–N 3.11 Å", "log10_prefactor": 13.3}, {"step": "Mo((CH3)3CN)2* → Mo((CH3)3CN)* + (CH3)3CN*", "rev-vdW-DF2": [-0.44, 0.63, 6.5, 7.7, 8.5], "r²SCAN+rVV10": [-0.44, 0.68, 6.0, 7.3, 8.2], "optB88-vdW": [-0.44, 0.62, 6.7, 7.8, 8.6], "RPBE": [-0.45, 0.38, 9.2, 9.9, 10.4], "bonds_at_the_saddle": "Mo–N 2.64 Å", "log10_prefactor": 13.3}, {"step": "Mo((CH3)3CN)* → Mo* + (CH3)3CN*", "rev-vdW-DF2": [0.5, 1.15, 0.4, 2.5, 4.1], "r²SCAN+rVV10": [0.9, 1.22, -0.4, 1.9, 3.5], "optB88-vdW": [0.39, 1.1, 0.9, 3.0, 4.4], "RPBE": [0.65, 1.12, 0.8, 2.8, 4.3], "bonds_at_the_saddle": "Mo–N 3.31 Å", "log10_prefactor": 12.7}, {"step": "(CH3)3CN* → CH3C(CH2)(CH3)N* + H*", "times": "2/3", "rev-vdW-DF2": [0.22, 1.72, -4.4, -1.4, 0.6], "r²SCAN+rVV10": [0.11, 1.76, -4.7, -1.8, 0.4], "optB88-vdW": [0.25, 1.82, -5.4, -2.3, -0.1], "RPBE": [0.37, 2.03, -7.6, -4.1, -1.7], "bonds_at_the_saddle": "C–H 1.64 Å", "log10_prefactor": 13.7}, {"step": "CH3C(CH2)(CH3)N* → CH3C(CH)(CH3)N* + H*", "times": "2/3", "rev-vdW-DF2": [-0.3, 1.04, 3.4, 5.1, 6.4], "r²SCAN+rVV10": [-0.45, 1.09, 3.0, 4.8, 6.0], "optB88-vdW": [-0.23, 1.14, 2.5, 4.3, 5.7], "RPBE": [-0.05, 1.25, 1.2, 3.3, 4.8], "bonds_at_the_saddle": "C–H 1.74 Å", "log10_prefactor": 14.3}, {"step": "CH3C(CH)(CH3)N* → CH3C(CH)CH3* + N*", "times": "2/3", "rev-vdW-DF2": [0.47, 0.9, 4.7, 6.3, 7.4], "r²SCAN+rVV10": [0.57, 1.02, 3.4, 5.2, 6.5], "optB88-vdW": [0.35, 0.79, 5.9, 7.3, 8.3], "RPBE": [0.22, 0.78, 6.0, 7.4, 8.4], "bonds_at_the_saddle": "C–N 2.21 Å", "log10_prefactor": 14.2}, {"step": "N(CH3)2* → CH3NCH2* + H*", "times": "2", "rev-vdW-DF2": [-0.11, 1.08, 3.0, 4.8, 6.0], "r²SCAN+rVV10": [-0.21, 1.1, 2.9, 4.7, 5.9], "optB88-vdW": [-0.16, 1.04, 3.5, 5.2, 6.4], "RPBE": [0.12, 1.12, 2.7, 4.5, 5.8], "bonds_at_the_saddle": "C–H 1.63 Å", "log10_prefactor": 14.3}, {"step": "(CH3)3CN* + H* → (CH3)3CNH*", "times": "4/3", "rev-vdW-DF2": [0.01, 1.06, 2.7, 4.6, 6.0], "r²SCAN+rVV10": [-0.04, 1.1, 2.4, 4.4, 5.7], "optB88-vdW": [0.04, 1.17, 1.6, 3.7, 5.2], "RPBE": [-0.14, 0.79, 5.7, 7.1, 8.0], "bonds_at_the_saddle": "N–H 1.48 Å", "log10_prefactor": 14.0}, {"step": "(CH3)3CNH* + H* → (CH3)3CNH2*", "times": "4/3", "rev-vdW-DF2": [0.55, 1.34, -0.5, 1.9, 3.6], "r²SCAN+rVV10": [0.66, 1.43, -1.6, 1.1, 2.9], "optB88-vdW": [0.58, 1.4, -1.3, 1.3, 3.1], "RPBE": [0.24, 1.29, 0.0, 2.3, 4.0], "bonds_at_the_saddle": "N–H 1.41 Å", "log10_prefactor": 13.6}, {"step": "(CH3)3CNH2* → (CH3)3CNH2(g)", "times": "4/3", "rev-vdW-DF2": [1.24, 1.24, 5.4, 7.5, 8.9], "r²SCAN+rVV10": [1.37, 1.37, 4.0, 6.3, 7.9], "optB88-vdW": [1.28, 1.28, 5.0, 7.2, 8.6], "RPBE": [0.28, 0.28, 13.0, 13.1, 13.1], "log10_prefactor": 18.4}, {"step": "CH3C(CH)CH3* + H* → CH3C(CH2)CH3*", "times": "2/3", "rev-vdW-DF2": [-0.21, 0.48, 7.4, 8.2, 8.8], "r²SCAN+rVV10": [-0.18, 0.6, 6.1, 7.2, 7.9], "optB88-vdW": [-0.2, 0.56, 6.5, 7.5, 8.2], "RPBE": [-0.43, 0.55, 6.7, 7.6, 8.3], "bonds_at_the_saddle": "C–H 1.60 Å", "log10_prefactor": 12.4}, {"step": "CH3C(CH2)CH3* → CH3C(CH2)CH3(g)", "times": "2/3", "rev-vdW-DF2": [1.33, 1.33, 4.6, 6.9, 8.5], "r²SCAN+rVV10": [1.53, 1.53, 2.4, 5.1, 7.0], "optB88-vdW": [1.31, 1.31, 4.7, 7.0, 8.6], "RPBE": [0.4, 0.4, 13.0, 13.1, 13.1], "log10_prefactor": 18.5}, {"step": "CH3NCH2* → CH3NCH2(g)", "times": "2", "rev-vdW-DF2": [1.97, 1.97, -1.7, 1.8, 4.2], "r²SCAN+rVV10": [2.22, 2.22, -4.4, -0.5, 2.3], "optB88-vdW": [1.99, 1.99, -1.9, 1.6, 4.1], "RPBE": [0.94, 0.94, 9.3, 10.8, 11.9], "log10_prefactor": 19.1}, {"step": "2 N* → N2*", "times": "1/3", "rev-vdW-DF2": [0.85, 1.54, -3.4, -0.6, 1.5], "r²SCAN+rVV10": [0.8, 1.52, -3.1, -0.3, 1.7], "optB88-vdW": [0.99, 1.63, -4.3, -1.3, 0.8], "RPBE": [0.69, 1.61, -4.2, -1.2, 0.9], "bonds_at_the_saddle": "N–N 2.01 Å", "log10_prefactor": 13.0}, {"step": "N2* → N2(g)", "times": "1/3", "rev-vdW-DF2": [0.14, 0.14, 13.0, 13.1, 13.1], "r²SCAN+rVV10": [0.19, 0.19, 13.0, 13.1, 13.1], "optB88-vdW": [0.13, 0.13, 13.0, 13.1, 13.1], "RPBE": [0.0, 13.0, 13.1, 13.1], "log10_prefactor": 14.3}, {"step": "Mo* → Mo(s)", "reaction_energy_eV": {"rev-vdW-DF2": -1.06, "r²SCAN+rVV10": -1.18, "optB88-vdW": -0.98, "RPBE": -0.94}}]}]}, "competing_reactions": {"fastest_steps_of_each_reactant_and_ligand": {"Mo((CH3)3CN)2(N(CH3)2)2*": [{"step": "Mo((CH3)3CN)2(N(CH3)2)2* → Mo((CH3)3CN)2(N(CH3)2)* + N(CH3)2*", "values": "as above"}, {"step": "Mo((CH3)3CN)2(N(CH3)2)2* → Mo((CH3)3CN)(N(CH3)2)2* + (CH3)3CN*", "rev-vdW-DF2": [-1.47, 0.64, 6.2, 7.3, 8.1], "r²SCAN+rVV10": [-1.6, 0.44, 8.4, 9.1, 9.6], "optB88-vdW": [-1.4, 0.67, 5.9, 7.1, 7.9], "RPBE": [-1.49, 1.02, 2.2, 4.0, 5.2], "bonds_at_the_saddle": "Mo–N 2.72 Å", "log10_prefactor": 12.9}, {"step": "Mo((CH3)3CN)2(N(CH3)2)2* → Mo((CH3)3CN)2(CH3NCH2)(N(CH3)2)* + H*", "note": "In DFT further bonds parted beyond its top.", "rev-vdW-DF2": [-0.6, 1.11, 3.4, 5.1, 6.3], "r²SCAN+rVV10": [-0.65, 1.21, 2.2, 4.2, 5.5], "optB88-vdW": [-0.54, 1.19, 2.5, 4.4, 5.7], "RPBE": [-0.39, 1.32, 1.1, 3.2, 4.7], "bonds_at_the_saddle": "C–H 1.57 Å", "log10_prefactor": 14.8}, {"step": "Mo((CH3)3CN)2(N(CH3)2)2* → Mo((CH3)3CN)2(N(CH3)2)2(g)", "rev-vdW-DF2": [2.34, 2.34, 0.6, 4.7, 7.5], "r²SCAN+rVV10": [2.81, 2.81, -4.4, 0.5, 4.0], "optB88-vdW": [2.41, 2.41, -0.1, 4.1, 7.0], "RPBE": [-0.9, 0.0, 13.0, 13.1, 13.1], "log10_prefactor": 25.3}], "SiH3N(CH3)2*": [{"step": "SiH3N(CH3)2* → SiH3N(CH3)2(g)", "rev-vdW-DF2": [0.7, 0.7, 10.7, 11.8, 12.6], "r²SCAN+rVV10": [0.74, 0.74, 10.3, 11.5, 12.3], "optB88-vdW": [0.76, 0.76, 10.1, 11.3, 12.1], "RPBE": [-0.27, 0.0, 13.0, 13.1, 13.1], "log10_prefactor": 18.0}, {"step": "SiH3N(CH3)2* → N(CH3)2* + SiH3*", "rev-vdW-DF2": [-0.91, 0.47, 7.1, 7.9, 8.5], "r²SCAN+rVV10": [-1.11, 0.39, 7.9, 8.6, 9.1], "optB88-vdW": [-0.74, 0.54, 6.3, 7.3, 8.0], "RPBE": [-0.73, 0.54, 6.3, 7.3, 8.0], "bonds_at_the_saddle": "N–Si 2.00 Å", "log10_prefactor": 12.0}, {"step": "SiH3N(CH3)2* → SiH2N(CH3)2* + H*", "rev-vdW-DF2": [-1.31, 6.1, 6.9, 7.6], "r²SCAN+rVV10": [-1.55, 0.44, 6.9, 7.6, 8.2], "optB88-vdW": [-1.08, 0.63, 4.9, 6.0, 6.7], "RPBE": [-0.98, 0.7, 4.2, 5.4, 6.2], "bonds_at_the_saddle": "Si–H 1.56 Å", "log10_prefactor": 11.5}], "(CH3)3CN*": [{"step": "(CH3)3CN* → CH3C(CH2)(CH3)N* + H*", "values": "as above"}, {"step": "(CH3)3CN* → CH3C(CH3)N* + CH3*", "rev-vdW-DF2": [-0.22, 2.04, -7.2, -3.6, -1.0], "r²SCAN+rVV10": [-0.41, 2.08, -7.7, -3.9, -1.3], "optB88-vdW": [-0.2, 2.04, -7.2, -3.5, -1.0], "RPBE": [-0.47, 1.98, -6.6, -3.1, -0.5], "bonds_at_the_saddle": "C–C 2.13 Å", "log10_prefactor": 14.4}], "N(CH3)2*": [{"step": "N(CH3)2* → CH3NCH2* + H*", "values": "as above"}]}, "the_precursor_alone": {"about": "One dose and purge of the precursor on the clean face at 400 °C, in rev-vdW-DF2's simulation.", "gases_given_off_less_taken_up_per_nm2": {"CH3C(CH2)CH3(g)": 9.3, "Mo((CH3)3CN)2(N(CH3)2)2(g)": -5.8, "(CH3)3CNH2(g)": 1.8, "C2H4(g)": 0.74, "HCN(g)": 0.6}, "left_on_each_nm2": {"N*": 10, "Si*": 1.1, "CHCCH*": 0.56, "C*": 0.1}, "one_of_its_routes": "3/7 MoSi2(s) + Mo((CH3)3CN)2(N(CH3)2)2(g) → 2/7 Mo5Si3(s) + 4/3 (CH3)3CNH2(g) + 2/3 CH3C(CH2)CH3(g) + 2 CH3NCH2(g) + 2/3 N*", "steps": [{"step": "Mo((CH3)3CN)2(N(CH3)2)2(g) → Mo((CH3)3CN)2(N(CH3)2)2*", "values": "as above"}, {"step": "Mo((CH3)3CN)2(N(CH3)2)2* → Mo((CH3)3CN)2(N(CH3)2)* + N(CH3)2*", "values": "as above"}, {"step": "Mo((CH3)3CN)2(N(CH3)2)* → Mo((CH3)3CN)2* + N(CH3)2*", "values": "as above"}, {"step": "Mo((CH3)3CN)2* → Mo((CH3)3CN)* + (CH3)3CN*", "values": "as above"}, {"step": "Mo((CH3)3CN)* → Mo* + (CH3)3CN*", "values": "as above"}, {"step": "(CH3)3CN* → CH3C(CH2)(CH3)N* + H*", "times": "2/3", "values": "as above"}, {"step": "CH3C(CH2)(CH3)N* → CH3C(CH)(CH3)N* + H*", "times": "2/3", "values": "as above"}, {"step": "CH3C(CH)(CH3)N* → CH3C(CH)CH3* + N*", "times": "2/3", "values": "as above"}, {"step": "N(CH3)2* → CH3NCH2* + H*", "times": "2", "values": "as above"}, {"step": "(CH3)3CN* + H* → (CH3)3CNH*", "times": "4/3", "values": "as above"}, {"step": "(CH3)3CNH* + H* → (CH3)3CNH2*", "times": "4/3", "values": "as above"}, {"step": "(CH3)3CNH2* → (CH3)3CNH2(g)", "times": "4/3", "values": "as above"}, {"step": "CH3C(CH)CH3* + H* → CH3C(CH2)CH3*", "times": "2/3", "values": "as above"}, {"step": "CH3C(CH2)CH3* → CH3C(CH2)CH3(g)", "times": "2/3", "values": "as above"}, {"step": "CH3NCH2* → CH3NCH2(g)", "times": "2", "values": "as above"}, {"step": "Mo* → Mo(s)", "values": "as above"}, {"step": "5/7 MoSi2(s) → 1/7 Mo5Si3(s) + Si*", "times": "3/5", "reaction_energy_eV": {"rev-vdW-DF2": 0.16, "r²SCAN+rVV10": 0.15, "optB88-vdW": 0.11, "RPBE": 0.16}}, {"step": "5/3 Mo(s) + Si* → 1/3 Mo5Si3(s)", "times": "3/5", "reaction_energy_eV": {"rev-vdW-DF2": -0.6, "r²SCAN+rVV10": -0.66, "RPBE": -0.63}}]}, "by_thermodynamics": {"about": "Each reactant's most favourable overall reaction by itself or with the film, whatever its rate, among the calculated solids and this network's gases, by rev-vdW-DF2's free energy at 300 °C.", "Mo((CH3)3CN)2(N(CH3)2)2": {"reaction": "13/6 MoSi2(s) + Mo((CH3)3CN)2(N(CH3)2)2(g) → Si3N4(s) + 19/6 MoC(s) + 4/3 SiC(s) + 15/2 CH4(g)", "electronic energy, and free energy at 200, 300 and 400 °C with each gas at 1 bar, in eV": {"rev-vdW-DF2": [-10.04, -14.23, -14.95, -15.66], "r²SCAN+rVV10": [-10.97, -15.16, -15.88, -16.59], "optB88-vdW": [-10.77, -14.96, -15.68, -16.39], "RPBE": [-8.23, -12.43, -13.14, -13.85]}, "agreement": "The functionals agree on the sign at 300 °C, where they differ by up to 2.74 eV, or 18% of its mean size."}, "SiH3N(CH3)2": {"reaction": "SiH3N(CH3)2(g) → 1/4 Si3N4(s) + 1/4 SiC(s) + H2(g) + 7/4 CH4(g)", "electronic energy, and free energy at 200, 300 and 400 °C with each gas at 1 bar, in eV": {"rev-vdW-DF2": [-2.97, -3.84, -4.0, -4.16], "r²SCAN+rVV10": [-3.24, -4.11, -4.27, -4.43], "optB88-vdW": [-3.0, -3.87, -4.04, -4.19], "RPBE": [-2.63, -3.5, -3.66, -3.82]}, "agreement": "The functionals agree on the sign at 300 °C, where they differ by up to 0.61 eV, or 15% of its mean size."}}, "decomposition_in_the_gas": {"method": "Single points in Gaussian bases in our DFT code, on PBE0-D3(BJ) structures, for the single steps that a search with the learned potential OrbMol-v2 found likeliest. Saddles have transition-state theory's rates, and bonds that break without one a ceiling, from rejoining at every collision. The rates are for 10 Pa of the vapour in 100 Pa of N2, and are forward ones alone, so less is lost where the products rejoin. Surfaces, chains and routes of several steps aren't counted, and can be far faster. Against 5 measured rates of silanes' and aluminium alkyls' eliminations at high pressure, the rates were off by a mean factor of 18.1 in ωB97M-V, 19.8 in PBE0-D3(BJ) and 86.0 in r²SCAN-D4. As free-energy barriers, in ωB97M-V, 8 differences between them of over 0.2 eV (0.68 on average) were 29% off, and 100% had the right sign. So ωB97M-V missed our pass mark (tenfold, with differences under 50% off and 85% right in sign). No transition metal's rate was checked, nor the slowing at low pressure. These rates aren't in the simulation.", "Mo((CH3)3CN)2(N(CH3)2)2": {"fastest_at_400_°C": "Mo((CH3)3CN)2(N(CH3)2)2 → Mo(CH3C(CH3)N)((CH3)3CN)(N(CH3)2)2 + CH3", "log10 of a ceiling on the calculated channels' forward rate per second at 200, 300 and 400 °C": {"ωB97M-V": [-6.4, -2.9, 0.1], "PBE0-D3(BJ)": [-5.2, -2.0, 0.5], "r²SCAN-D4": [-5.2, -1.6, 1.5], "ωB97M(2)": [-6.3, -3.0, -0.6]}}, "SiH3N(CH3)2": {"fastest_at_400_°C": "SiH3N(CH3)2 → SiHN(CH3)2 + H2", "log10 of the calculated channels' forward rate per second at 200, 300 and 400 °C": {"ωB97M-V": [-14.8, -9.8, -6.3], "PBE0-D3(BJ)": [-13.4, -8.7, -5.3], "r²SCAN-D4": [-12.9, -8.3, -4.9], "ωB97M(2)": [-15.8, -10.6, -7.0], "CCSD(T)": [-15.0, -10.0, -6.5]}}}}, "simulated_growth": {"about": "Simulated every 25 °C. Growth is the metal's atoms a nm² in the last cycle, and counts from 0.15. It's unlimited, as in chemical vapour deposition, if it's over 30 or if a dose of the precursor by itself still deposits over a quarter as much after 200 to 1,900 s of it, on the shared steps, which lack any traps or routes that this cycle's add. That deposit may then still be changing, by tenfold or more. What one reactant deposits otherwise is named at about that share, and etching is a net loss of the metal. Such rates assume an endless supply of gas. Self-limited growth needn't be saturated, since the cycle may clear the residues that stop a reactant by itself. A window is where growth is self-limited, the metal's share of the deposit is within 9 at.% of the film's, the precursor doesn't go on depositing with its residues, and no foreign solid is named. One is named only if it's favoured at the end of every dose (in unlimited growth, of the precursor's), among the elements and the incomplete set of compounds, nearly all binary, that were calculated. The face also has to hold over one atom a nm² of each of its foreign elements, even if only in whole ligands, so a solid may be favoured within a window too. Of several, the one that gains most for each of its atoms is named, though another may be more stable. Wherever growth passed those tests as self-limited, up to five cycles were also run with the precursor's dose 100 times as long, and likewise with that of any co-reactant with Al or Zn. The precursor's part of a deposit is its metal, and that co-reactant's is all the rest. Unless that part was then under 4.5 atoms a nm², or under 7.5 times the usual growth, whole runs followed with the dose 10 and 100 times as long, and one that swings gives its mean. A rise from one length to the next is steep if each usual dose's length adds over 0.15 atoms a nm², and over a quarter of the usual growth. Growth doesn't count as self-limited where that part passes 45 atoms a nm² (80 for the precursor on a metal, with a co-reactant of Si or B, or with one of Al or Zn where the precursor alone deposits under 0.15) with or after a steep rise, even if it then levels off. Where the hundredfold dose gave under 45, but over 13.5 and over 22.5 times the usual growth, a dose 1,000 times as long was run too, which counts only if its own rise is steep. All those runs start from the clean face, which a longer dose can poison sooner, so a rise can be missed. The amounts are given up to 400 °C, and not for the further runs. All four functionals put every checked deposition from a halide, a carbonyl or RuO4 too far uphill, by about half of its enthalpy's mean size, so a lack of growth, or etching, may be false even where they agree.", "doubt": "Any metal from the precursor by itself grows at this compound face's rates, though it would soon cover the face, so such growth may be false. At 525 °C in optB88-vdW the deposit rises in step with the precursor's dose, though the precursor alone deposits almost nothing. That run has only the shared steps, and may crowd the precursor's own O, N or Si differently, so either result may be false. The precursor's carbon has no sink in the model's main runs, so any that stays shuts the face, and limits the growth by assumption. A lack of deposition by the precursor alone, or a window's upper end, is therefore no sign that it's stable. In the other limit, if its carbon can also become graphite with no barrier, which may be too easy, the precursor alone first goes on depositing at 550 °C in rev-vdW-DF2. Only bare C atoms and chains become graphite, so any other fragments can jam the face, and delay that by over 100 K. Near or below the simulated amounts of N*, DFT's layers rebuild the face or react, so their saturation is unsure, and a real face may go on reacting.", "rev-vdW-DF2": {"°C": [100, 150, 200, 250, 300, 400], "Mo in a cycle": [0, 0, 0.0074], "Si in a cycle": [0, 0, 0.0085, 0, 0, 0], "Mo from the precursor alone, with no sink for its carbon": [0.0078, 0, 0, 0.015, 0.012, 0, 0], "Mo from the precursor alone, if its residues can form solids, and its carbon graphite, with no barrier": [0.0078, 0, 0, 0.015, 0.015, 0, 0], "atoms a nm² in a cycle with longer doses of Mo((CH3)3CN)2(N(CH3)2)2": {"300 °C, where a longer dose's amounts are still changing": {"times as long": [10, 100], "Mo": [0.99, 0]}, "325 °C, where a longer dose's amounts are still changing": {"times as long": [10, 100], "Mo": [0]}}, "still_changing_in_the_last_cycle": "225 and 300 °C", "earlier_cycles_that_did_grow_where_the_last_doesn't,_if_ten_or_more": {"200 °C": 16, "225 °C": 10}, "C left in broken ligands by its first dose": [5.5, 5.5, 5.4, 5.1], "at_250_°C_where_the_cycles_give_no_growth": {"most_limiting_step": "(CH3)3CN* → CH3C(CH2)(CH3)N* + H*, in the dose and purge of SiH3N(CH3)2. Its barrier on the bare face is 1.72 eV. Made ten times faster both ways, it raises the growth a few cycles later from 0.064 to 0.42, the most of 20 tried that pile up no residue. Over the last 20 of 200 more cycles the mean growth is 0.42 with that haste, and 0.063 without."}}, "r²SCAN+rVV10": {"°C": [100, 150, 200, 250, 300, 400], "Mo in a cycle": [0, 0, 0.013], "Si in a cycle": [0, 0, 0.025, 0, 0, 0, 0], "Mo from the precursor alone, with no sink for its carbon": [0, 0.0052, 0, 0.0092, 0.025, 0, 0], "Mo from the precursor alone, if its residues can form solids, and its carbon graphite, with no barrier": [0, 0.0052, 0, 0.0092, 0.013, 0, 0], "atoms a nm² in a cycle with longer doses of Mo((CH3)3CN)2(N(CH3)2)2": {"300 °C, where a longer dose's amounts are still changing": {"times as long": [10, 100], "Mo": [0.49]}, "325 °C, where a longer dose's amounts are still changing": {"times as long": [10, 100], "Mo": [0.71, 0]}}, "still_changing_in_the_last_cycle": "325 °C", "earlier_cycles_that_did_grow_where_the_last_doesn't,_if_ten_or_more": {"250 °C": 17}, "C left in broken ligands by its first dose": [5.7, 5.7, 6.0, 5.7], "at_250_°C_where_the_cycles_give_no_growth": {"most_limiting_step": "(CH3)3CN* → CH3C(CH2)(CH3)N* + H*, in the dose and purge of SiH3N(CH3)2. Its barrier on the bare face is 1.76 eV. Made ten times faster both ways, it raises the growth a few cycles later from 0.066 to 0.24, the most of 26 tried that pile up no residue. Over the last 20 of 200 more cycles the mean growth is 0.23 with that haste, and 0.067 without."}}, "optB88-vdW": {"°C": [100, 150, 200, 250, 300, 400], "Mo in a cycle": [0, 0, 0, 0.0079], "Si in a cycle": [0, 0, 0.012, 0.016, 0, 0], "Mo from the precursor alone, with no sink for its carbon": [0.014, 0, 0, 0, 0.022, 0, 0], "Mo from the precursor alone, if its residues can form solids, and its carbon graphite, with no barrier": [0.014, 0, 0, 0, 0.022, 0, 0], "still_changing_in_the_last_cycle": "50, 225 and 300 to 325 °C", "earlier_cycles_that_did_grow_where_the_last_doesn't,_if_ten_or_more": {"300 °C": 33}, "C left in broken ligands by its first dose": [5.5, 5.5, 5.4, 5.0], "at_300_°C_where_the_cycles_give_no_growth": {"most_limiting_step": "(CH3)3CN* → CH3C(CH2)(CH3)N* + H*, in the dose and purge of SiH3N(CH3)2. Its barrier on the bare face is 1.82 eV. Made ten times faster both ways, it raises the growth a few cycles later from 0.083 to 0.7, the most of 23 tried that pile up no residue. Over the last 20 of 200 more cycles the mean growth is 0.78 with that haste, and 0.016 without."}}, "RPBE": {"outcomes": {"50 to 650 °C": "no growth of MoSi2"}, "°C": [100, 150, 200, 250, 300, 400], "Mo in a cycle": [0, 0, 0, 0, 0, 0, 0], "Si in a cycle": [0, 0, 0, 0, 0, 0, 0], "Mo from the precursor alone, with no sink for its carbon": [0, 0, 0, 0, 0, 0, 0], "Mo from the precursor alone, if its residues can form solids, and its carbon graphite, with no barrier": [0, 0, 0, 0, 0, 0, 0], "C left in broken ligands by its first dose": [0, 0, 0, 0, 0, 0, 0]}, "rev-vdW-DF2, if every adsorbate crowds every other": {"50 to 150 °C": "no growth of MoSi2, with solid Si3N4 favoured", "175 to 300 °C": "no growth of MoSi2, with solid C favoured", "325 °C": "no growth of MoSi2, with solid Si3N4 favoured", "350 °C": "no growth of MoSi2, with solid Si3N4 favoured; the precursor by itself deposits more if its residues can form MoN", "375 to 500 °C": "no growth of MoSi2, with solid Si3N4 favoured", "525 to 550 °C": "unlimited growth, with solid Si3N4 favoured", "575 to 625 °C": "unlimited growth, off the film's composition, with solid Si3N4 favoured"}}, "one_simulated_cycle": {"about": "Only the largest amounts are given.", "doses": [{"dose": "Mo((CH3)3CN)2(N(CH3)2)2", "gases_given_off_less_taken_up": {"CH3NCH2(g)": 4.7, "H2(g)": 4.0, "CH3C(CH2)CH3(g)": 3.9}, "left_after_its_purge": {"CHCCH*": 0.35, "H*": 0.22, "(CH3)3CN*": 0.22}}, {"dose": "SiH3N(CH3)2", "gases_given_off_less_taken_up": {"H2(g)": 0.35, "CH3C(CH2)CH3(g)": 0.17, "HCN(g)": 0.13, "N2(g)": 0.061}, "left_after_its_purge": {"C*": 0.2, "H*": 0.051, "CHC*": 0.051}, "change_in_solids": {}}]}, "simulated_window_up_to_400_°C": {"rev-vdW-DF2": "none", "r²SCAN+rVV10": "none", "optB88-vdW": "none", "RPBE": "none", "agreement": "No functional has one.", "rev-vdW-DF2, if every adsorbate crowds every other": "none", "self-limited growth, without the window's other conditions": {"rev-vdW-DF2": "275 to 400 °C", "r²SCAN+rVV10": "275 to 400 °C", "optB88-vdW": "325 to 400 °C", "RPBE": "none"}}}